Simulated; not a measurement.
{"property": "adsorption energy", "adsorbate": "Ru(EtCp)2", "adsorbate_name": "bis(ethylcyclopentadienyl)ruthenium", "adsorbate_formula": "C14H18Ru", "surface": "bare Cu₂O(111)", "series": ["Adsorption of compounds of Ru on bare Cu₂O(111), changing the ligands", "Adsorption of Ru(EtCp)2 on bare oxides, changing the oxide"], "definition": "The energy of the slab with one adsorbate, less those of the relaxed clean slab and the free adsorbate, so that a negative one means binding. It has no zero-point, thermal or spin–orbit term.", "method": "Plane-wave PAW DFT, with a dipole correction and Gaussian smearing of 0.01 eV, extrapolated to none. r²SCAN+rVV10 relaxed the slabs at a cutoff of 570 eV with the Γ point. rev-vdW-DF2, RPBE-D3, HSE06-D3 and ωB97M-V are self-consistent single points on those structures, at 510 eV (570 for ωB97M-V). D3 is the dftd3 library's, with zero damping for RPBE and Becke–Johnson damping for HSE06. The free adsorbate is in a box, at Γ, relaxed from a conformer that the learned potential OrbMol chose. The DFT code's cutoffs are the middle of a smooth edge, and its single points have its search for lower electronic states. The slab's runs have no spin, and that with the adsorbate was tested for a magnetic state.", "slab": "The slab was cut from the bulk crystal, with 4 trilayers, of which the lowest 2 are held. Its back is bare and relaxed. Its cell has 32 O and 64 Cu, and one adsorbate on one side, which is 0.81 per nm².", "search": "The learned potential PET-MAD with D3 and another learned potential proposed poses from 240 starts and 48 further moves. DFT took a few steps in 14 trials, and went on to relax 5. The search was for the whole molecule, and didn't look for its reactions, whose products may lie much lower. A further search with PET-MAD, from 80 more starts, let the molecule's ligands slip on its metal, and DFT's trials include its best whole poses. Starts were put in contact, so a barrier may lie between the gas and a structure here.", "known_errors": "Against 25 measured energies of small molecules on bare MgO, TiO₂ and ZnO, r²SCAN+rVV10 passed our check. It missed them by 0.12 eV on average (20% of their mean), always binding too strongly, and changes between like cases by 0.08 eV (23%). The other methods' errors in the energies were 9% in rev-vdW-DF2, 17% in RPBE-D3, 24% in HSE06-D3 and 19% in ωB97M-V. None of those adsorbates had Ru, so this case counts as unchecked. In 76 adsorptions of molecules on silicon and, less often, its oxide and nitride, mostly weak ones, the mean differences from our values corrected to CCSD(T) were 8% (0.05 eV) for r²SCAN+rVV10, 10% for rev-vdW-DF2, 12% for ωB97M-V, 15% for RPBE-D3 and 17% for HSE06-D3. In 70 random cases, two searches that were at least as thorough as this one differed by over 0.05 eV in five (by up to 1.2 eV, or about 50%), and in a sixth only one of them found a minimum with the molecule whole. So a lower structure is missed in a few per cent or more. In 25 cases, 1.3 to 2 times the area moved the energy by 0.02 eV on average (1%), and 0.19 at most. In 27 cases on nine crystalline faces, a slab half as thick again moved it by 0.01 eV on average (1%) and 0.08 at most, but on rutile TiO₂(110) the thickness moved it by up to 0.3 eV (12%).", "notes": ["This is the stoichiometric face, whose singly bonded Cu have sunk sideways, 1.6 Å from their sites, and move easily. A face without them may be more stable, and wasn't tried.", "The energies here count from a higher, metastable form.", "Relaxed again without the slab, the molecule ended 0.01 eV below its first form in r²SCAN+rVV10, and the energies count from that lower one, which needn't be the lower in the other functionals."], "adsorption_energy_eV": {"r²SCAN+rVV10": -1.66, "rev-vdW-DF2": -1.39, "RPBE-D3": -1.81, "HSE06-D3": -1.89, "ωB97M-V": -1.78}, "agreement": "The 5 functionals agree on the sign. They span 0.50 eV, or 30% of r²SCAN+rVV10's value.", "log10_of_the_desorption_rate_per_s": {"about": "Only an estimate, which takes the binding energy for the barrier. Its prefactor of 1e16 per second is assumed, and could be off by two or three powers of ten. Each 0.1 eV of error in the energy is about another, and r²SCAN+rVV10 mostly binds too strongly, so the true rate is probably higher, and may lie outside the range. A reaction may come first.", "150 °C": {"r²SCAN+rVV10": -4, "range_over_the_functionals": [-7, -1]}, "300 °C": {"r²SCAN+rVV10": 1, "range_over_the_functionals": [-1, 4]}}, "in_r²SCAN+rVV10": {"geometry": {"about": "A bond here is a distance within 0.4 Å of the sum of two covalent radii, or 0.3 Å with H.", "binding": "2 of its C are each bonded to 1 Cu of the surface.", "bonds_to_the_surface": {"adsorbate C (which had bonds to 2 C, 1 H and 1 Ru) to surface Cu (which had bonds to 1 O)": {"ang": [2.11, 2.12], "bond_index_ICOBI": [0.16, 0.17]}}, "height_of_its_lowest_C_over_the_outermost_O_ang": 1.56, "its_most_changed_bonds_free_and_adsorbed_ang": {"C–C": [[1.429, 1.481], [1.433, 1.45], [1.428, 1.441], [1.428, 1.422]], "Ru–C": [[2.176, 2.199], [2.177, 2.161], [2.186, 2.179], [2.179, 2.172]]}, "largest_move_in_the_slab_but_for_H_ang": {"Cu": 1.88}, "shortest_distance_to_its_periodic_images_ang": 4.8}, "parts_of_the_energy_eV": {"straining_the_slab": 0.46, "straining_the_adsorbate": 0.16, "between_its_periodic_images_without_the_slab": -0.01, "joining_the_two_in_those_shapes": -2.27}, "rVV10's_term_within_the_whole_eV": -0.72, "bader_charges_e": {"net_on_the_adsorbate's_atoms": 0.05, "at_its_closest_bonds_before_and_after": {"adsorbate C (which had bonds to 2 C, 1 H and 1 Ru)": [-0.11, -0.26], "surface Cu (which had bonds to 1 O)": [0.32, 0.56]}}, "dipole_of_the_free_adsorbate_debye": 0.41, "shift_of_the_vacuum_level_on_adsorption_eV": -1.14, "other_relaxed_structures": [{"binding": "Its Ru is bonded to 1 Cu of the surface; 1 of its C is bonded to 1 Cu of the surface.", "closest_bonds": ["adsorbate Ru (which had bonds to 10 C) to surface Cu (which had bonds to 1 O), 2.79 Å", "adsorbate C (which had bonds to 2 C, 1 H and 1 Ru) to surface Cu (which had bonds to 1 O), 2.24 Å"], "energy_from_the_same_zero_eV": -1.17}], "structure": {"about": "In Å, from the slab's nearest atom, with z along the outward normal.", "cell_ang": [[11.965, 0.0, 0.0], [-5.982, 10.362, 0.0], [0.0, 0.0, 33.0]], "adsorbate": ["Ru -0.26 0.17 4.00", "C 1.42 -0.87 3.04", "C 0.19 -1.49 2.67", "C -0.15 -2.94 2.86", "C -1.64 -3.26 2.86", "C -0.61 -0.51 1.97", "C 0.16 0.76 1.96", "C 1.41 0.49 2.64", "H 2.24 -1.37 3.53", "H 0.34 -3.52 2.06", "H 0.31 -3.28 3.80", "H -2.16 -2.71 3.65", "H -1.80 -4.33 3.00", "H -2.10 -2.97 1.91", "H -1.66 -0.62 1.72", "H -0.20 1.74 1.69", "H 2.20 1.21 2.78", "C -1.21 1.82 5.07", "C -2.16 0.75 4.91", "C -3.47 0.79 4.20", "C -3.54 1.79 3.05", "C -1.62 -0.39 5.60", "C -0.36 -0.03 6.17", "C -0.11 1.34 5.83", "H -1.31 2.81 4.65", "H -3.71 -0.21 3.83", "H -4.25 1.04 4.93", "H -2.78 1.57 2.29", "H -3.38 2.82 3.38", "H -4.51 1.75 2.56", "H -2.09 -1.35 5.68", "H 0.29 -0.67 6.75", "H 0.76 1.92 6.11"], "nearest_atoms_of_the_slab": ["Cu 0.00 0.00 0.00", "O 0.17 3.42 0.33", "O -3.26 -1.15 0.23", "Cu -1.81 -2.03 -0.46", "Cu -0.31 -4.85 -0.15", "Cu -1.44 2.97 -0.39", "Cu 1.40 -2.43 -0.22", "Cu 1.65 2.58 -0.24", "O -0.29 -3.07 -0.64", "Cu -3.25 0.55 -0.38", "O -3.17 2.38 -0.63", "Cu -4.73 3.24 -0.18", "O 2.97 -1.88 0.48", "Cu 2.09 -4.80 -0.51", "O -6.26 3.86 0.56", "Cu 3.12 -0.21 -0.20", "Cu -4.59 -2.23 -0.29", "O 3.15 1.58 -0.64", "O 0.08 0.34 -1.84"]}}, "orbital_levels_from_the_vacuum_eV": {"about": "A thin slab's edges differ from a thick crystal's, and may be those of either face. An empty level within 1.2 eV of the vacuum is left out.", "r²SCAN+rVV10": {"clean_slab_over_the_whole_zone": {"highest_filled": -5.16, "lowest_empty": -4.29}, "free_adsorbate": {"highest_filled": -4.72}, "with_the_adsorbate_on_the_mesh": {"highest_filled": -4.05, "lowest_empty": -3.16, "shares_of_those_on_the_adsorbate": [0.0, 0.02]}}, "HSE06": {"clean_slab_over_the_whole_zone": {"highest_filled": -5.8, "lowest_empty": -3.76}, "free_adsorbate": {"highest_filled": -5.49}, "with_the_adsorbate_on_the_mesh": {"highest_filled": -4.71, "lowest_empty": -2.67, "shares_of_those_on_the_adsorbate": [0.01, 0.02]}}}, "runs_below": "They are those on the slab with its adsorbate, and any that ran out of memory. The references' had like inputs, and are left out with their warnings. The first steps were stopped after six on purpose, which the DFT code can call a failure.", "run_times": ["run in the DFT code that needed more memory, 8 runs: 72 to 870 s each on 8 vCPUs (AMD EPYC, Intel Xeon).", "relaxations with a learned potential, and not DFT (129 atoms): 75 s on one shared H100.", "search for poses with the learned potential PET-MAD-S 1.6.0 and D3, 2 runs (129 atoms): 1,640 to 1,889 s each on 16 vCPUs (AMD EPYC, Intel Xeon).", "r²SCAN+rVV10 first steps from several poses in the DFT code, 4 runs (129 atoms): 507 to 1,844 s each on 8 vCPUs (AMD EPYC, Intel Xeon).", "r²SCAN+rVV10 relaxation, 7 runs (129 atoms): 191 to 892 s each on 8 vCPUs (AMD EPYC, Intel Xeon).", "r²SCAN+rVV10 single point, 3 runs (129 atoms): 398 to 1,194 s each on 16 vCPUs (Intel Xeon).", "rev-vdW-DF2 and RPBE single points (129 atoms): 155 s on 8 vCPUs (Intel Xeon).", "HSE06 single point (129 atoms): 899 s on 8 vCPUs (AMD EPYC).", "ωB97M-V single point (129 atoms): 2,554 s on 16 vCPUs (Intel Xeon)."]}